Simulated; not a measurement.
{"formula": "InAs", "space_group": "F-43m", "property": "point defect", "of": {"defect": "Be on In's site"}, "method": {"name": "r²SCAN+rVV10 supercell at one k-point, searched from several starting structures in PBEsol, corrected for its size, and set against HSE06's band edges, with the energies of the states that are stable or nearly so from a larger supercell of 128 atoms", "program": "VASP 6.6.1, with our DFT code for the band edges and the permittivity, and pydefect 0.10.1 for the correction", "known_error": "Twenty-four acceptors' levels were 0.26 eV from measured ones on average, and mostly too deep; formation energies were 0.5 eV off for Schottky and Frenkel pairs, nearly all in halides, and a like calculation of neutral oxygen vacancies was 0.8 eV off; those tests had no larger supercell, with which 21 acceptors' error fell from 0.22 to 0.16 eV. This method failed a later check on impurities in Ge, which was that check's only host with a gap under 1 eV. It missed 7 of 21 measured levels, and we allowed at most a fifth. With each missed one put at a band edge, it was off by 24% of the gap on average, and a guess of mid-gap by 23%. That leaves out 9 more, which it hadn't settled or hadn't been run for."}, "notes": ["Only the nearest neighbours are listed, so longer bonds may be left out."], "caution": "Some of these results are doubtful; see the notes after them.", "values": {"host_band_gap_eV": 0.43, "stable_charges": [0, -1], "transition_levels": [{"charges": "0/-1", "above_valence_band_eV": 0.02, "below_conduction_band_eV": 0.4, "kind": "shallow acceptor"}], "formation_energy_with_fermi_level_at_valence_band_top_eV": {"0": 0.76, "-1": 0.78}, "formation_energy_with_fermi_level_in_mid_gap_eV": 0.57, "growth_for_these_energies": {"favours_the_defect": "most", "chemical_potentials_from_elements_at_0_K_eV": {"Be": -0.11, "In": -0.42}, "in_equilibrium_with": ["solid Be₃As₂ from our own calculations", "solid BeAs₂ (structure by analogy)"]}}, "structure": {"cell": {"a": 6.082}, "sites": [["In", "4a", 0, 0, 0], ["As", "4c", 0.25, 0.25, 0.25]], "relaxed_in": "r²SCAN+rVV10", "starting_structure": "a measured one from the Crystallography Open Database"}, "ground_state": {"method": "r²SCAN+rVV10", "program": "our DFT code", "energy_above_hull_meV_per_atom": 0, "magnetic_order": "none"}, "notes_on_the_results": {"notes": ["Charges from +1 to −1 were calculated, in a supercell of 54 atoms whose images lie 12.9 Å apart. There, at one mean-value k-point, away from Γ, VASP relaxed eight defect structures with PBEsol, and then, with r²SCAN+rVV10, the best at each charge that the defect held. A relaxation stops, often at its first step in the second functional, once it is predicted to gain under 4 meV more in the first or 8 meV in the second, and that gain is counted. One that runs out of steps may have up to 50 meV left. The size correction (after Kumagai and Oba) uses a static permittivity of 14.9, from our DFT code's perturbation theory with r²SCAN. That functional gives this crystal a direct gap of only 0.15 eV, so the permittivity is a rough one, from a coarse k-mesh that avoids the points of high symmetry.", "Aligned by the mean electrostatic potential, HSE06's valence-band top lies 0.14 eV below r²SCAN+rVV10's, and its conduction-band bottom 0.16 eV above r²SCAN+rVV10's, whose gap is 0.13 eV with the supercell's settings. Unless it is said below, a deep level stays put while those edges move, so its depth changes by that edge's shift.", "With r²SCAN+rVV10, VASP also relaxed the states that are stable or nearly so in a larger supercell, of 128 atoms whose images lie 17.2 Å apart, and corrected them likewise. That changed their energies by −0.06 eV at −1. The results include those changes, while the structures and any other state's energy are the first cell's. Counting from the valence-band top, the first cell alone gave (0/−1) shallow, about 0.023 eV from the valence-band top by a hydrogen-like model.", "The level (0/−1) is shallow: no deeper state of its hole was found by a search that began in PBEsol, and a hydrogen-like model with a calculated band mass of 0.37 free-electron masses binds it by roughly 0.023 eV.", "At a charge of −1, it has 4 As at 2.34 Å, where In had 4 As at 2.63 Å.", "The functionals r²SCAN+rVV10 and HSE06 agree that this defect can turn negative (an acceptor level), and that it is stable at a charge of 0 and −1. A level counts here however deep it is, and needn't dope the crystal. The one level that can be compared is (0/−1): r²SCAN+rVV10 and HSE06 make it shallow by the same hydrogen-like model, and differ by under 1% of the gap. These results aren't independent: the hybrid starts from r²SCAN+rVV10's structures and spins and tries no other charge, and r²SCAN+rVV10 takes HSE06's band edges. The defect wasn't calculated in DD-RSH-CAM.", "Across a series of dopants on In's site in this crystal, r²SCAN+rVV10 and HSE06 only partly agree on the trend of the levels that both give as values. Among 14 dopants, 27 pairs of those levels have the same charges and lie at least 5% of the gap apart in some functional, and both put 20 of these pairs in the same order. That leaves out any level that one of them doesn't settle, on which they may agree less. On whether a dopant can turn positive, negative, both or neither anywhere in the gap, they agree for 20 of the 21 whose stable charges both give. DD-RSH-CAM has too few of those levels to be compared.", "The remaining notes are on the crystal's structure and ground state.", "In r²SCAN+rVV10, a gap as narrow as this crystal's is often half the real one, or less."]}, "run_times": {"this_property": ["Our DFT code, r²SCAN single point, 2 runs (2 atoms): 2 s (6×6×6 k-mesh) and 6 s (9×9×9 k-mesh) on 4 vCPUs (AMD EPYC 9R45).", "Our DFT code, r²SCAN single point with band energies, 4 runs (2 atoms, 7×7×7 k-mesh): from 3 s (bands at 2 k-points) to 5 s (bands at 4 k-points) on 4 vCPUs, summing to 16 s.", "Our DFT code, HSE06 single point with band energies, 2 runs (2 atoms, 7×7×7 k-mesh): 5 s (bands at 1 k-point) and 17 s (bands at 2 k-points) on 16 vCPUs (AMD EPYC).", "Our DFT code, r²SCAN DFPT permittivity and Born charges with their ground state (2 atoms, 5×5×5 k-mesh): 16 s on 4 vCPUs (Intel Xeon Platinum 8488C).", "Our DFT code, r²SCAN DFPT Γ-point phonons with their ground state (2 atoms, 5×5×5 k-mesh): 31 s on 4 vCPUs (Intel Xeon Platinum 8259CL).", "pydefect, finite-size charge corrections, 8 runs: 2 s each on 4 vCPUs (Intel Xeon), summing to 16 s.", "Its runs, timed or not, include those on the perfect crystal, and any on an element, but not those behind its hull of competing phases."]}}